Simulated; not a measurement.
{"material": "amorphous Si₅₁Al₃₉Zr₁₀ oxynitride with 39% N", "family": "silicate glasses and oxynitrides", "design": {"base": "Si", "second": "Al", "second_percent": 39, "third": "Zr", "third_percent": 10, "fourth": null, "fourth_percent": 0, "nitrogen": 39}, "nominal_atomic_percent": {"Al": 15.54, "N": 23.46, "O": 36.7, "Si": 20.32, "Zr": 3.98}, "method": "One cell of this glass, which learned potentials quenched from the melt and DFT then relaxed. One cell's values scatter about the glass's. Springs kept the hot anions from pairing. So fast a quench leaves more disorder than a real glass has, and the composition may really crystallise or unmix. VASP then calculated the cells in r²SCAN+rVV10 at one k-point, without spin. A cell counts as relaxed if no force is over 0.15 eV/Å. A learned potential proposes how the ions follow a strain or a field, and directions in which it slides are pinned. That can leave one cell's modulus a fifth too high. The moduli are Voigt's averages, an upper bound. Neighbours are counted within 1.32 times the cation's usual distance to its three nearest anions, and their means are over the cations. The mean bond length averages each kind of bond's median. The formation energy is from the elements' crystals and molecules, whose runs had their own cutoff and k-meshes, with no correction. The electrons' responses are plain r²SCAN's. The spectrum is of independent electrons on a finer mesh, with the empty bands raised by HSE06's shift. Tauc's line is fitted where α is 30,000 to 200,000 per cm, and no gap is given where it ends well below the cells' lowest transitions. The index is at 633 nm, from ε∞ in a finite field, with that spectrum's dispersion.", "check_against_measurements": {"summary": "Against measurements on dense films and bulk glasses of oxides and oxynitrides, this method's mean error, and its root-mean-square error in a change, were: density 1% low and 5% (45 cases); Young's modulus 18% low and 21% (29 cases); index 1% high and 3% (34 cases); dielectric constant κ 3% low and 37% (76 cases); Tauc gap 13% low and 23% (31 cases, and 1 with no value). Over amorphous materials of all sorts, they were 1% high and 2% for 50 bond lengths, and 1% high and 13% for 53 coordination numbers. No formation energy or thermal conductivity was compared.", "properties": {"density": {"bar": "met", "least_change_taken_as_resolved": "12%"}, "Young's modulus": {"bar": "missed, with an error in a change of 21% (23% among films), against a bar of 11% and 64% for predicting no change", "least_change_taken_as_resolved": "26%"}, "refractive index": {"bar": "missed, with an error in a change of 4.1% among films, against a bar of 3.5% and 19% for predicting no change", "least_change_taken_as_resolved": "7%"}, "dielectric constant κ": {"bar": "missed, with an error in a change of 37% (45% among films), against a bar of 15% and 90% for predicting no change", "least_change_taken_as_resolved": "57%"}, "Tauc gap": {"bar": "missed, with an error in a change of 23%, against a bar of 9% and 39% for predicting no change", "least_change_taken_as_resolved": "26%"}, "mean bond length": {"bar": "missed, with an error in a change of 2.7% among films, against a bar of 2% and 22% for predicting no change", "least_change_taken_as_resolved": "4%"}, "mean coordination number": {"bar": "missed, with an error in a change of 13% (15% among films), against a bar of 10% and 69% for predicting no change", "least_change_taken_as_resolved": "17%"}}}, "atoms_in_the_cell": {"Al": 15, "N": 23, "O": 36, "Si": 20, "Zr": 4}, "density_g_per_cm3": 3.195, "youngs_modulus_gpa": 131.589, "mean_coordination": 4.41, "mean_bond_length_angstrom": 1.827, "formation_energy_ev_per_atom": -2.271, "static_dielectric_constant": 9.341, "refractive_index": 1.85, "tauc_gap_ev": 4.184, "bulk_modulus_gpa": 80.24, "shear_modulus_gpa": 53.636, "electronic_dielectric_constant": 3.336, "hse06_gap_between_levels_at_gamma_ev": 4.65, "failures": [], "structure_from_the_learned_potential": {"cubic_cell_side_angstrom": 10.542, "positions_angstrom": {"Al": [[2.124, 2.434, 0.236], [8.016, 6.58, 5.493], [5.722, 9.929, 5.799], [9.141, 9.491, 9.3], [9.393, 0.167, 1.859], [0.164, 6.233, 4.095], [6.077, 4.166, 3.109], [9.87, 8.088, 6.997], [0.334, 9.322, 4.22], [0.978, 3.135, 7.348], [6.722, 8.237, 0.175], [6.496, 4.107, 7.431], [8.974, 3.757, 3.752], [4.596, 2.452, 1.414], [2.329, 0.09, 8.909]], "N": [[5.565, 3.415, 4.892], [10.309, 8.202, 8.827], [2.917, 4.295, 4.049], [6.715, 0.556, 4.62], [7.451, 7.479, 3.965], [7.821, 1.052, 1.838], [5.041, 3.25, 8.154], [1.909, 10.437, 7.1], [4.082, 0.513, 8.237], [4.921, 5.773, 3.801], [2.711, 2.535, 6.764], [4.213, 5.58, 9.855], [10.004, 6.643, 5.838], [4.667, 4.254, 1.786], [10.076, 9.651, 5.874], [5.251, 1.576, 2.848], [0.902, 4.341, 5.922], [1.192, 1.545, 9.517], [9.932, 4.231, 7.955], [9.584, 0.383, 8.214], [7.757, 3.86, 2.345], [2.021, 6.731, 9.764], [8.938, 2.539, 10.158]], "O": [[4.364, 0.789, 5.547], [7.783, 2.795, 7.374], [9.47, 9.307, 3.026], [5.192, 9.101, 9.992], [2.246, 9.2, 9.882], [0.01, 1.802, 6.506], [4.004, 5.034, 6.509], [2.327, 4.303, 8.408], [2.384, 6.083, 2.157], [6.26, 2.929, 0.446], [8.059, 7.783, 7.017], [8.583, 4.77, 5.284], [5.643, 7.022, 1.114], [2.601, 1.814, 1.841], [1.979, 4.137, 0.362], [3.896, 2.111, 10.337], [6.625, 5.875, 6.826], [1.219, 7.723, 3.759], [0.069, 1.386, 2.089], [6.679, 0.032, 7.146], [0.177, 4.434, 3.531], [7.342, 4.476, 9.053], [1.412, 2.138, 4.206], [8.148, 8.091, 1.185], [3.362, 8.316, 1.911], [7.441, 9.302, 9.39], [9.624, 6.614, 2.826], [5.622, 8.486, 7.607], [6.202, 0.915, 9.459], [0.785, 8.077, 1.094], [8.857, 2.234, 4.586], [4.897, 8.713, 4.912], [1.559, 10.266, 3.436], [9.758, 10.451, 0.135], [6.741, 6.883, 9.387], [6.157, 9.519, 2.307]], "Si": [[1.902, 7.67, 2.219], [6.573, 0.458, 2.816], [1.389, 3.714, 4.471], [10.059, 1.251, 9.678], [7.755, 2.584, 1.076], [8.593, 7.826, 2.716], [3.219, 0.948, 6.775], [8.624, 3.507, 8.743], [6.701, 7.265, 7.808], [1.463, 1.229, 2.879], [2.543, 5.173, 9.809], [6.006, 9.968, 8.658], [9.974, 4.972, 6.399], [4.325, 4.646, 4.979], [3.582, 3.772, 7.469], [0.277, 0.246, 6.937], [4.918, 1.793, 9.049], [5.383, 1.737, 4.533], [3.583, 5.149, 2.737], [1.017, 8.025, 9.948]], "Zr": [[5.923, 5.126, 0.069], [5.501, 7.846, 3.32], [3.847, 7.673, 10.493], [8.364, 1.196, 6.124]]}}, "structure_relaxed_by_dft": {"cubic_cell_side_angstrom": 10.503, "positions_angstrom": {"Al": [[2.102, 2.43, 0.256], [7.986, 6.556, 5.454], [5.7, 9.833, 5.804], [9.083, 9.451, 9.271], [9.371, 0.168, 1.853], [0.165, 6.198, 4.081], [6.065, 4.176, 3.107], [9.82, 8.064, 6.965], [0.337, 9.284, 4.209], [0.982, 3.138, 7.33], [6.677, 8.216, 0.176], [6.479, 4.097, 7.384], [8.951, 3.726, 3.738], [4.573, 2.435, 1.421], [2.34, 0.094, 8.897]], "N": [[5.565, 3.382, 4.889], [10.24, 8.161, 8.787], [2.916, 4.286, 4.041], [6.696, 0.496, 4.595], [7.426, 7.464, 3.937], [7.8, 1.042, 1.826], [5.033, 3.257, 8.14], [1.915, 10.395, 7.092], [4.103, 0.506, 8.218], [4.926, 5.733, 3.789], [2.718, 2.526, 6.744], [4.165, 5.563, 9.818], [9.965, 6.623, 5.817], [4.658, 4.236, 1.774], [10.036, 9.628, 5.853], [5.225, 1.537, 2.837], [0.901, 4.333, 5.897], [1.194, 1.528, 9.491], [9.904, 4.223, 7.937], [9.546, 0.384, 8.188], [7.734, 3.85, 2.339], [1.987, 6.71, 9.725], [8.909, 2.534, 10.127]], "O": [[4.354, 0.76, 5.532], [7.764, 2.788, 7.347], [9.441, 9.273, 3.011], [5.141, 9.076, 9.932], [2.221, 9.159, 9.847], [0.025, 1.806, 6.499], [3.994, 5.033, 6.496], [2.296, 4.28, 8.378], [2.389, 6.072, 2.145], [6.237, 2.919, 0.441], [8.008, 7.782, 6.961], [8.553, 4.747, 5.263], [5.611, 6.995, 1.104], [2.621, 1.82, 1.853], [1.93, 4.128, 0.377], [3.87, 2.109, 10.305], [6.6, 5.859, 6.774], [1.217, 7.685, 3.762], [0.097, 1.385, 2.067], [6.646, 0.07, 7.127], [0.182, 4.402, 3.507], [7.321, 4.483, 9.011], [1.428, 2.115, 4.208], [8.129, 8.049, 1.151], [3.345, 8.309, 1.913], [7.386, 9.266, 9.338], [9.593, 6.577, 2.806], [5.58, 8.491, 7.511], [6.197, 0.928, 9.455], [0.762, 8.058, 1.101], [8.831, 2.205, 4.563], [4.851, 8.654, 4.88], [1.575, 10.21, 3.418], [9.721, 10.402, 0.137], [6.67, 6.873, 9.323], [6.143, 9.459, 2.234]], "Si": [[1.887, 7.653, 2.218], [6.55, 0.432, 2.79], [1.395, 3.695, 4.458], [10.022, 1.248, 9.645], [7.732, 2.58, 1.08], [8.565, 7.794, 2.686], [3.22, 0.939, 6.756], [8.597, 3.505, 8.718], [6.653, 7.258, 7.748], [1.482, 1.219, 2.876], [2.502, 5.155, 9.779], [5.955, 9.967, 8.625], [9.939, 4.958, 6.383], [4.325, 4.618, 4.973], [3.574, 3.768, 7.454], [0.286, 0.247, 6.921], [4.917, 1.81, 9.038], [5.376, 1.7, 4.518], [3.581, 5.129, 2.726], [0.978, 7.992, 9.912]], "Zr": [[5.885, 5.094, 0.059], [5.475, 7.811, 3.29], [3.809, 7.648, 10.448], [8.331, 1.168, 6.107]]}}, "run_times": ["melt and quench on the learned potential PET-MAD-S 1.6 (with VASP's single points, to correct its pressure), 6 runs (98 to 103 atoms): 4,060 to 6,754 s each on 4 vCPUs (AMD EPYC, Intel Xeon).", "r²SCAN+rVV10 relaxation in VASP, 6 runs (98 to 103 atoms): 163 to 332 s each on 16 vCPUs (AMD EPYC, Intel Xeon).", "r²SCAN response to a field in VASP, 4 runs (98 to 103 atoms): 1,233 to 1,425 s each on 16 vCPUs (AMD EPYC).", "r²SCAN+rVV10 force constants in VASP, 4 runs (98 to 103 atoms): 550 to 678 s each on 16 vCPUs (AMD EPYC).", "r²SCAN+rVV10 elastic constants in VASP, 6 runs (98 to 103 atoms): 536 to 853 s each on 16 vCPUs (AMD EPYC, Intel Xeon).", "HSE06 levels in VASP, 4 runs (98 to 103 atoms): 96 to 157 s each on 16 vCPUs (AMD EPYC, Intel Xeon).", "r²SCAN optical spectrum in VASP, 4 runs (98 to 103 atoms): 351 to 650 s each on 16 vCPUs (AMD EPYC, Intel Xeon)."]}